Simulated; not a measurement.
{"formula": "AgAuAl", "space_group": "P-6m2", "property": "Bader charges", "method": {"name": "r²SCAN, with Bader's analysis of the density", "program": "our DFT code", "known_error": "In our tests on over 100 crystals, our DFT code's and VASP's mean charges of an element differed by 0.01 e in the median, and by about 0.3 e at most, in perchlorates, where our DFT code's match a calculation with all the electrons."}, "notes": ["A Bader charge is not an oxidation state: in a salt it's usually smaller, and in an alloy it also counts how the atoms share the space.", "Our own script averages the atoms' charges, and gives any maximum of the density on a bond between two like atoms of a non-metal or metalloid to those atoms.", "Electrons between the atoms, as in an electride, count as an atom's unless the density has a maximum there.", "The values leave out spin–orbit coupling."], "values": {"mean_charges_e": {"Ag": -0.07, "Au": -1.29, "Al": 1.36}, "mean_basin_volumes_Å3": {"Ag": 17.2, "Au": 23.2, "Al": 10.1}}, "structure": {"cell": {"a": 4.458, "c": 2.935}, "sites": [["Ag", "1a", 0, 0, 0], ["Au", "1d", "1/3", "2/3", 0.5], ["Al", "1f", "2/3", "1/3", 0.5]], "relaxed_in": "r²SCAN", "starting_structure": "a calculated one from the Alexandria database"}, "ground_state": {"method": "r²SCAN", "program": "our DFT code", "energy_above_hull_meV_per_atom": 110, "magnetic_order": "none"}, "run_times": {"this_property": ["Our DFT code, r²SCAN single point with Bader charges (3 atoms, 4,950 k-points): 20 s on 4 vCPUs (Intel Xeon)."]}}